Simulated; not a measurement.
{"formula": "SrCu2O2", "space_group": "I4_1/amd", "property": "point defect", "of": {"defect": "O vacancy"}, "method": {"name": "HSE06 supercell at one k-point, with the atoms held where r²SCAN left them after a search in PBEsol, and corrected for its size", "program": "VASP 6.6.1, with our DFT code for the band gap and the permittivities, and pydefect 0.10.1 for the correction", "known_error": "Seven anion vacancies' levels were 0.5 eV from measured ones on average."}, "notes": ["Charges from +2 to −4 were calculated, in a supercell of 50 atoms whose images lie 9.8 Å apart. There, at one mean-value k-point, away from Γ, VASP relaxed 18 defect structures with PBEsol, and then, with r²SCAN, the best at each charge that the defect held. A relaxation stops, often at its first step in the second functional, once it is predicted to gain under 4 meV more in the first or 8 meV in the second, and that gain is counted. One that runs out of steps may have up to 50 meV left. The size correction (after Kumagai and Oba) uses a static permittivity of 8.8 to 15.9 by axis.", "The remaining notes are on the crystal's structure and ground state.", "r²SCAN binds monovalent Cu in oxides too weakly against divalent Cu and the metal, by about 0.1 eV for each Cu atom in our test against measurement. So it makes Cu₂O unstable against CuO and Cu, though the real one is stable.", "r²SCAN puts Cu's and Ag's filled d levels too high, so such a compound's gap is typically 0.8 to 1.5 eV too narrow, and can close."], "caution": "Some of these results are doubtful; see the notes after them.", "structure": {"origin_choice": 2, "cell": {"a": 5.459, "c": 9.795}, "sites": [["Sr", "4a", 0, 0.75, 0.125], ["Cu", "8d", 0, 0, 0.5], ["O", "8e", 0, 0.25, 0.1251]], "relaxed_in": "r²SCAN", "starting_structure": "a calculated one from the Materials Project"}, "values": {"host_band_gap_eV": 3.19, "stable_charges": [2, 1, 0], "transition_levels": [{"charges": "+2/+1", "above_valence_band_eV": 0.18, "below_conduction_band_eV": 3.01}, {"charges": "+1/0", "above_valence_band_eV": 0.72, "below_conduction_band_eV": 2.47}]}, "ground_state": {"method": "r²SCAN", "program": "our DFT code", "energy_above_hull_meV_per_atom": 29, "magnetic_order": "none"}, "notes_on_the_results": {"notes": ["VASP then ran HSE06 on seven of the defect's structures and on the perfect cell, with the atoms held. Those are the states that were stable in r²SCAN or might become so, and the hybrid hasn't tested any other charge. The valence-band top is the perfect cell's highest level, moved by r²SCAN's step from its k-point to the true top, and the gap of 3.2 eV is HSE06's by our DFT code.", "As the Fermi level rises through the gap, the defect's charge goes from +2 to +1, then 0. (+2/+1) lies 0.18 eV above the valence-band top and 3.01 eV below the conduction-band bottom. (+1/0) lies 0.72 eV above the valence-band top and 2.47 eV below the conduction-band bottom. No negative state was found to be stable in the gap (though the crossing (0/−1) lies only 0.09 eV inside the conduction band).", "Counting from the valence-band top, the study from r²SCAN's energies, in the same gap, has (+2/+1) at 0.55 eV; (+1/0) at 0.96 eV; (0/−2) at 3.14 eV.", "At a charge of +2, its 2 nearest Cu (at first 1.83 Å away) move about 0.1 Å outwards. At a charge of +1, with one unpaired electron and 51% of the atoms' spin on four Cu, its 2 nearest Cu (at first 1.83 Å away) move about 0.1 Å inwards. At a charge of 0, its 2 nearest Cu (at first 1.83 Å away) move about 0.3 Å inwards.", "That near the valence-band top, and at so high a charge, (+2/+1) may not lie in the gap at all, given the error of the correction for the cell's size.", "HSE06 often makes so wide a gap too narrow, by a few tenths of an eV or, in the widest, by over 2 eV, so levels may lie further from one edge or both than is given, and one just inside the true gap may be missed."]}, "run_times": {"this_property": ["Our DFT code, r²SCAN single point (10 atoms, 75 k-points): 5 s on 4 vCPUs (Intel Xeon Platinum 8488C).", "Our DFT code, HSE06 single point (10 atoms, 75 k-points): 12 s on 16 vCPUs (AMD EPYC).", "Our DFT code, r²SCAN single point with band energies (10 atoms, 147 k-points, bands at 4 k-points): 7 s on 4 vCPUs (AMD EPYC).", "Our DFT code, r²SCAN DFPT Γ-point phonons, permittivity and Born charges with their ground state (10 atoms, 5×5×5 k-mesh, further k-points of its own for the field's response): 24 s on 16 vCPUs (AMD EPYC).", "pydefect, finite-size charge corrections, 26 runs: 2 to 3 s each on 4 vCPUs, summing to 60 s.", "Its runs, timed or not, include those on the perfect crystal, and the semilocal search for the defect's structures."]}}